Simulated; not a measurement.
{"formula": "Y3MgN", "space_group": "Cmmm", "property": "optical response and colour of a metal", "method": {"name": "r²SCAN", "program": "dft", "known_error": "In our tests on 21 metals, its reflectance near 633 nm missed the measured one by 4 percentage points in the median, but by 19 to 28 in copper, TiN and AuAl₂, and in an earlier test by 38 in VN."}, "notes": ["The spectrum is that of independent particles, without local fields or spin–orbit coupling. The free electrons' damping isn't calculated, but taken as 0.1 eV. The transitions between bands are smeared by 0.1 eV, and their lifetimes, which would smooth peaks and dips, are left out.", "A reflectance is a flat surface's at normal incidence, and the colour is that of its mirror reflection in daylight. They and ε are means over polarisations. The film is free-standing and has that mean ε, and the sunlight is AM1.5G. The sphere is far smaller than the wavelength, and a value for a range is a mean over photon energy. The dip is the lowest clear local minimum from 390 to 750 nm, and its place is only rough.", "The lowest plasmon is taken as the first energy at which ε₁ rises through zero with an ε₂ under 2, or under 5 if that zero is sharp. The strongest peak of energy loss can lie far higher. Over 8 eV ε₁ often grazes zero, so the plasmon can be many eV wide, and another zero could have counted. Its energy hasn't been tested against measurement."], "caution": "The crystal's structure or ground state is in some doubt; see the notes after the results.", "values": {"unscreened_plasma_energy_of_free_electrons_eV": 1.62, "least_unscreened_plasma_energy_over_polarisations_eV": 1.1, "polarisation_of_plasmon_and_onset": "along c", "lowest_plasmon_eV": 8.08, "interband_onset_eV": null, "reflectance_percent": {"450 nm": 46, "550 nm": 48, "633 nm": 45, "650 nm": 43}, "permittivity_at_633_nm": {"ε1": 5.2, "ε2": 16}, "dip_in_reflectance": {"wavelength_nm": 700, "reflectance_percent": 41}, "interband_ε2": {"0.5 eV": 37, "0.75 eV": 31, "1 eV": 23, "1.25 eV": 17, "1.5 eV": 14, "2 eV": 16, "3 eV": 8.5, "5 eV": 4.4}, "colour_CIELAB": {"L*": 75, "a*": -3, "b*": 1, "C*": 4}, "sunlight_absorbed_by_an_opaque_piece_percent": 52, "daylight_through_a_10_nm_film_percent": 30, "width_of_hyperbolic_range_eV": 0.0, "absorption_of_a_small_sphere_in_water_um2_per_um3": {"400 to 700 nm": 21, "700 to 1350 nm": 7.9}, "mean_interband_ε2_from_800_to_2500_nm": 23}, "structure": {"cell": {"a": 6.983, "b": 13.853, "c": 4.862}, "sites": [["Y", "4e", 0.25, 0.25, 0], ["Y", "4g", 0.2351, 0, 0], ["Y", "4j", 0, 0.1358, 0.5], ["Mg", "4j", 0, 0.3812, 0.5], ["N", "4i", 0, 0.1298, 0]], "relaxed_in": "r²SCAN", "starting_structure": "a calculated one from the Alexandria database"}, "ground_state": {"method": "r²SCAN", "program": "dft", "energy_above_hull_meV_per_atom": 27, "magnetic_order": "none"}, "notes_on_the_results": {"notes": ["The free electrons' plasma energy is 1.62 eV (1.1 along a, 1.7 along b and 2.0 along c). The plasmon is given for light polarised along c, where the crystal conducts best. That polarisation's ε₁ first rises through zero at 0.62 eV, but with an ε₂ of 29 that is too damped to count as a plasmon. The lowest zero that is sharp, or has little loss, is the plasmon at 8.08 eV.", "Up to 8 eV, the mean ε₂ of the transitions between bands has local peaks of 16 at 2.1 eV and 6.1 at 6.1 eV. For light polarised along c, the ε₂ of the transitions between bands is already over 1 at 0.3 eV, the lowest energy that is looked at, so no onset is given. A clear window, in which it stays under 1 just above the plasmon, is looked for only where the plasmon lies under 5 eV.", "At 633 nm, depending on the polarisation, it reflects 48% along a, 44% along b and 42% along c, a contrast of 6 points.", "The absorption of a small sphere of it in water has no strong, clear peak between 0.5 and 5 eV, but rises to 65 μm² per μm³ by 5 eV. The sphere's plasmon needs ε₁ near −3.5 and a small ε₂.", "From 0.3 eV, the lowest energy that is looked at, to 1.57 eV, ε₁ is negative for one polarisation and positive for another, and that is the widest of several such stretches. But to count as hyperbolic it has to be larger in size than ε₂ in both, and no such range is 0.05 eV wide. Within that stretch it comes nearest at 1.41 eV, where ε is 6.5 + 16i along a, −5.1 + 12i along b and 4.2 + 15i along c.", "The remaining notes are on the crystal's structure and ground state.", "Another structure of this formula, one from Alexandria in space group Pm-3m, lies 25 meV per atom below the crystal."]}, "run_times": {"this_property": ["r²SCAN single point with independent-particle optics (10 atoms, 280 k-points, 96 empty bands): 46 min on 4 vCPUs (AMD EPYC)."]}}